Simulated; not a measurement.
{"formula": "MgCdBr4", "space_group": "C2/m", "property": "spin–orbit splittings at the band edges", "method": {"name": "r²SCAN with spin–orbit coupling", "program": "dft", "known_error": "In our tests on 11 semiconductors with no atom heavier than tellurium, r²SCAN's split-off energies were typically 5% under the measured ones (in Carrier and Wei, arXiv:cond-mat/0403409), while its gaps are usually too narrow, and its spin splittings have had only one test against measurement (Sakano et al., arXiv:1205.3005)."}, "notes": ["The bands, and so the gap, were made self-consistent with spin–orbit coupling, with no atom moved.", "The crystal has an inversion, which with time reversal keeps every level twofold, so no band's spins are split.", "Coordinates of k are in the reciprocal axes of the conventional cell.", "The remaining notes are on the crystal's structure and ground state.", "The gap of a halide in r²SCAN+rVV10 is typically 25 to 35% too narrow, by our tests."], "structure": {"cell": {"a": 14.279, "b": 3.902, "c": 6.785, "beta": 118.46}, "sites": [["Mg", "2a", 0, 0, 0], ["Cd", "2d", 0, 0.5, 0.5], ["Br", "4i", 0.1232, 0, 0.4466], ["Br", "4i", 0.3789, 0, 0.0356]], "relaxed_in": "r²SCAN+rVV10", "starting_structure": "a calculated one from the Alexandria database"}, "values": {"r²SCAN_gap_without_the_coupling_eV": 3.77, "r²SCAN_gap_with_the_coupling_eV": 3.68, "valence_top_at": "zone-boundary point k = (1, 0, −0.5)", "conduction_bottom_at": "Γ", "valence_spin_splitting_meV": 0, "valence_spin_splitting_coefficient_α_eV_Å": 0, "conduction_spin_splitting_meV": 0, "conduction_spin_splitting_coefficient_α_eV_Å": 0}, "ground_state": {"method": "r²SCAN+rVV10", "program": "dft", "energy_above_hull_meV_per_atom": 7, "magnetic_order": "none"}, "notes_on_the_results": {"notes": ["Without the coupling, neither edge is a threefold level that lies clear of the other bands, so no split-off energy is given."]}, "run_times": {"this_property": ["r²SCAN single point, 2 runs (6 atoms): 7 s (60 k-points) and 12 s (240 k-points) on 4 vCPUs (Intel Xeon).", "r²SCAN single point with band energies, 3 runs (6 atoms, 60 k-points): from 11 s (bands at 54 k-points) to 14 s (bands at 126 k-points) on 4 vCPUs (Intel Xeon), summing to 38 s.", "r²SCAN+SOC single point with band energies (6 atoms, 60 k-points, with a search for the band edges over many further k-points): 12 s on 16 vCPUs (Intel Xeon).", "Together these used 7.0 vCPU-minutes."]}}